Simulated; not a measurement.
{"formula": "La6YGa2", "space_group": "C2/m", "property": "electric field gradients and quadrupole couplings", "method": {"name": "r²SCAN", "program": "dft", "known_error": "These runs use the DFT code's usual PAW data, as the ground state did."}, "notes": ["The gradients are for atoms at rest. Vzz is the tensor's principal value of largest size. A coupling is the size of eQVzz/h, for the isotope's tabulated quadrupole moment Q (Stone, IAEA, INDC(NDS)-0833, 2021). A site's number counts its element's sites in the structure's order.", "At La1, La2, La3 and Y, a coarser mesh of k-points may change the gradient by up to a quarter, or by 0.04 × 10²¹ V/m² where it is small.", "The gradients are those of the magnetic state, whose order, uneven filling of the orbitals or slight distortion can give a site a gradient or an asymmetry that the structure's symmetry forbids. Where it makes a site's atoms differ, the largest is given. An NQR line leaves out the hyperfine field of that order, which would split it.", "The remaining notes are on the crystal's structure and ground state.", "r²SCAN can give a metal moments that are too large, or that the real one lacks, and can choose the wrong order."], "values": {"sites": {"La1": {"Vzz_1e21_V_per_m2": 13.2, "asymmetry": 0.55, "isotope": "139La", "quadrupole_coupling_size_MHz": 65.5, "highest_NQR_line_MHz": 13.6}, "La2": {"Vzz_1e21_V_per_m2": 7.85, "asymmetry": 0.7, "isotope": "139La", "quadrupole_coupling_size_MHz": 39.1, "highest_NQR_line_MHz": 7.95}, "La3": {"Vzz_1e21_V_per_m2": 15.6, "asymmetry": 0.4, "isotope": "139La", "quadrupole_coupling_size_MHz": 77.8, "highest_NQR_line_MHz": 16.4}, "Y": {"Vzz_1e21_V_per_m2": 3.64, "asymmetry": 0.39}, "Ga": {"Vzz_1e21_V_per_m2": 3.19, "asymmetry": 0.03, "Vzz_axis": "along b", "isotope": "69Ga", "quadrupole_coupling_size_MHz": 13.2, "highest_NQR_line_MHz": 6.59}}}, "structure": {"cell": {"a": 13.233, "b": 3.819, "c": 12.177, "beta": 109.03}, "sites": [["La", "4i", 0.0349, 0, 0.3256], ["La", "4i", 0.3025, 0, 0.3949], ["La", "4i", 0.3151, 0, 0.1243], ["Y", "2a", 0, 0, 0], ["Ga", "4i", 0.3593, 0, 0.8193]], "relaxed_in": "r²SCAN", "starting_structure": "a calculated one from the Alexandria database"}, "ground_state": {"method": "r²SCAN", "program": "dft", "energy_above_hull_meV_per_atom": null, "magnetic_order": "antiferromagnetic"}, "notes_on_the_results": {"notes": ["The remaining notes are on the crystal's structure and ground state.", "We don't give the energy above the hull, which is in doubt."]}, "run_times": {"this_property": ["r²SCAN single point with electric field gradients (18 atoms, 400 k-points, spin-polarised): 5.6 min on 16 vCPUs (Intel Xeon).", "r²SCAN single point with electric field gradients on a coarser k-mesh as a check (18 atoms, 150 k-points, spin-polarised): 1.9 min on 16 vCPUs (Intel Xeon).", "Together these used 2.0 vCPU-hours."]}}